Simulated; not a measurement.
{"formula": "MgTe2O5", "space_group": "Pbcn", "property": "point defect", "of": {"defect": "Te on Mg's site"}, "method": {"name": "HSE06 supercell at one k-point, with the atoms held where r²SCAN left them after a search in PBEsol, and corrected for its size", "program": "VASP 6.6.1, with our DFT code for the band gap and the permittivities, and pydefect 0.10.1 for the correction"}, "notes": ["Charges from +4 to −2 were calculated, in a supercell of 128 atoms whose images lie 12.9 Å apart. There, at one mean-value k-point, away from Γ, VASP relaxed 27 defect structures with PBEsol, and then, with r²SCAN, the best at each charge that the defect held. A relaxation stops, often at its first step in the second functional, once it is predicted to gain under 4 meV more in the first or 8 meV in the second, and that gain is counted. One that runs out of steps may have up to 50 meV left. The size correction (after Kumagai and Oba) uses a static permittivity of 8 to 21 by axis.", "Only the nearest neighbours are listed, so longer bonds may be left out.", "The remaining notes are on the crystal's structure and ground state.", "The gap in r²SCAN is typically 20 to 30% too narrow, by our tests."], "caution": "Some of these results are doubtful; see the notes after them.", "structure": {"cell": {"a": 7.291, "b": 10.697, "c": 5.988}, "sites": [["Mg", "4c", 0, 0.0574, 0.25], ["Te", "8d", 0.1347, 0.3455, 0.009], ["O", "4c", 0, 0.4372, 0.25], ["O", "8d", 0.1485, 0.066, 0.5504], ["O", "8d", 0.1897, 0.2051, 0.1832]], "relaxed_in": "r²SCAN", "starting_structure": "a measured one from the Crystallography Open Database"}, "values": {"host_band_gap_eV": 3.37, "stable_charges": null, "transition_levels": [{"charges": "+2/-2", "above_valence_band_eV": null, "below_conduction_band_eV": null}]}, "ground_state": {"method": "r²SCAN", "program": "our DFT code", "energy_above_hull_meV_per_atom": 10, "magnetic_order": "none"}, "notes_on_the_results": {"notes": ["VASP then ran HSE06 on five of the defect's structures and on the perfect cell, with the atoms held. Those are the states that were stable in r²SCAN or might become so, and the hybrid hasn't tested any other charge. The valence-band top is the perfect cell's highest level, moved by r²SCAN's step from its k-point to the true top, and the gap of 3.4 eV is HSE06's by our DFT code. These values leave out spin–orbit coupling, which narrows the ground state's gap by 0.05 eV.", "The study in r²SCAN has these doubts. The closed shell at a charge of 0 came out unstable beside a stable open one, from whose structure it wasn't started. So a lower form or spin of it may have been missed, and its energy and levels aren't settled. That charge may be the lowest in mid-gap, so the energy there isn't settled. The hybrid ran only on its structures, so a level beside a charge of 0 isn't settled here either.", "As the Fermi level rises through the gap, the defect's charge seems to go from +2 to −2. (+2/−2) isn't settled, and came out 1.90 eV above the valence-band top and 1.47 eV below the conduction-band bottom. It takes more than one electron at once (negative U), and there the charge +1 lies 0.60 eV higher, 0 lies 0.17 eV higher and −1 lies 0.02 eV higher.", "Counting from the valence-band top, the study from r²SCAN's energies, in the same gap, has (+2/−1) at 1.74 eV; (−1/−2) at 1.78 eV. Not all of that study's levels are settled.", "At a charge of +2, it has 6 O at 2.07 to 2.25 Å, where Mg had 6 O at 2.08 to 2.14 Å. At a charge of −2, it has 2 O at 2.20 Å, where Mg had 6 O at 2.08 to 2.14 Å (of which 4 O are now 3.25 to 3.49 Å away), and lies 1.3 Å off the site, and 2 O atoms have moved 1.0 Å away from the defect's site.", "HSE06 often makes so wide a gap too narrow, by a few tenths of an eV or, in the widest, by over 2 eV, so levels may lie further from one edge or both than is given, and one just inside the true gap may be missed."], "on_the_method": {"known_error": "This sort of defect wasn't checked systematically, but donors' levels deeper than 0.1 eV were 0.3 eV from measured ones on average, and anion vacancies' 0.5 eV."}}, "run_times": {"this_property": ["Our DFT code, r²SCAN single point (32 atoms, 24 k-points): 17 s on 4 vCPUs (AMD EPYC).", "Our DFT code, HSE06 single point with band energies (32 atoms, 24 k-points, bands at 1 k-point): 3.0 min on 16 vCPUs (AMD EPYC).", "Our DFT code, r²SCAN single point with band energies (32 atoms, 54 k-points, bands at 4 k-points): 11 s on 16 vCPUs (AMD EPYC).", "Our DFT code, r²SCAN DFPT Γ-point phonons, permittivity and Born charges with their ground state (32 atoms, 36 k-points, further k-points of its own for the field's response): 3.0 min on 16 vCPUs (Intel Xeon).", "pydefect, finite-size charge corrections, 30 runs: 2 to 3 s each on 4 vCPUs, summing to 70 s.", "Its runs, timed or not, include those on the perfect crystal, and the semilocal search for the defect's structures."]}}